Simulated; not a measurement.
{"formula": "CuCrO2", "space_group": "R-3m", "property": "magnetocrystalline anisotropy and orbital moments", "method": {"name": "r²SCAN with spin–orbit coupling, in the projected form, by second variation", "program": "dft", "known_error": "On insulators with first-row d³ or high-spin d⁵ ions in our tests, it missed the measured anisotropy by up to 0.35 meV per magnetic atom. On eight of those in the DFT code, second variation missed by up to 0.13 meV, which was half of that crystal's measured value, and gave the wrong sign for one with a tiny anisotropy. r²SCAN has no unique form for spins that can tilt. On 60 random magnets with small cells, in the DFT code but with older PAW data and coarser k-meshes, the spin–orbit part in its multicollinear form, which we trust less, differed from the projected form's by a median of 21%, and had the other sign for 6. In the projected form, second variation came within 10% of self-consistent runs for 56 of the 58 of those that had both."}, "notes": ["These values belong to the calculated collinear order, which may well not be the real one, and another order would have others.", "Spin–orbit coupling is added to the collinear state by second variation. In r²SCAN the spin moments within atomic spheres are Cr ±2.41 μB. This calculation leaves out the U, so its moments and gap differ from the ground state's. Without spin–orbit coupling, and on a rough k-mesh, the gap is about 2.1 eV.", "The anisotropy is for 0 K, and includes the dipolar energy. We haven't tested the orbital moments against measurements.", "The remaining notes are on the crystal's structure and ground state.", "In our tests on oxides, the gap in r²SCAN with a U missed measured ones by 0.5 eV on average, and was about as often too wide as too narrow.", "r²SCAN+U can choose the wrong magnetic order, or give one to a crystal that really has none."], "caution": "The crystal's structure or ground state is in some doubt; see the notes after the results.", "structure": {"cell": {"a": 2.972, "c": 17.095}, "sites": [["Cu", "3a", 0, 0, 0], ["Cr", "3b", 0, 0, 0.5], ["O", "6c", 0, 0, 0.1074]], "relaxed_in": "r²SCAN+U (U = 1 eV on Cr)", "starting_structure": "a measured one from the Crystallography Open Database"}, "values": {"anisotropy_constant_MJ_per_m3": 0.073, "anisotropy_energy_meV_per_magnetic_atom": 0.02, "easy_axis": "[0.18 0.36 1]", "hard_axis": "[0.50 1 −0.01]", "direction_is_clear_of_the_known_error": false, "orbital_moments_μB": {"spins along [0.18 0.36 1]": {"Cr": -0.022}, "spins along a": {"Cr": -0.022}}}, "measured": ["The measured direction of the moments of its Cr atoms is in the (110) plane, rotating as a proper screw, at 5 K, by neutron diffraction, on a single crystal (Frontzek et al., arXiv:1109.1747, 2011).", "A measured direction is that of the real order, which may not be the calculated one, and can change with temperature."], "ground_state": {"method": "r²SCAN+U", "program": "dft", "energy_above_hull_meV_per_atom": 0, "magnetic_order": "antiferromagnetic"}, "notes_on_the_results": {"notes": ["In the calculated order, spins are opposed in 2/3 of the Cr–Cr pairs at 2.97 Å. The real crystal's pattern can be another.", "The easiest direction comes out as [0.18 0.36 1]. Spins along a cost 0.0199 meV per magnetic atom more, and along [0.50 1 −0.01], the hardest, 0.0878. The barrier between the first two is K = 0.073 MJ/m³. K is less than semilocal functionals usually miss by in an insulator, so which direction is easier isn't settled. The order has less symmetry than the crystal, and this is for the domain whose spins are reversed by the shortest step along [110] and kept by that along a.", "In meV per magnetic atom, the energy along a less that along [0.18 0.36 1] is made of +0.040 from spin–orbit coupling in second variation and −0.020 from the dipolar fields between the atoms (without a sample's shape). Half the change in each element's spin–orbit energy is Cu −0.010, Cr +0.050, O −0.001. That splits what two elements cause together equally between them, and would add up to the first part if second order were exact.", "Orbital moments are means over a site's atoms, projected on orthogonalised (Löwdin) atomic orbitals, in second variation, and positive where parallel to the atom's spin.", "The dipolar part is summed over the spin density of the run without spin–orbit coupling. It leaves out each atom's field on itself, taking an atom to be all the points that lie nearest to it. With touching spheres as the atoms, it would be −0.014 meV per magnetic atom, in place of −0.020.", "In its projected form, r²SCAN sees the spin density only along the direction that is being tested, so a tilt of the spins away from that direction has no exchange field.", "The finest k-mesh has 960 points, with a smearing of 0.05 eV. The directions are compared by their free energies at that smearing. The PAW data and the cutoff, of 594 eV, are the defaults of the DFT code.", "The remaining notes are on the crystal's structure and ground state.", "In its magnetic order, a distortion strains the crystal by up to 0.7%, which is averaged out in the structure that is given."]}, "run_times": {"this_property": ["r²SCAN single point (8 atoms, 120 k-points, spin-polarised): 6 s on 4 vCPUs (Intel Xeon).", "NumPy and SciPy, dipolar sum over the spin density: 2 s on 4 vCPUs (Intel Xeon).", "r²SCAN single point with force-theorem magnetic anisotropy, continued from the converged state (8 atoms, 120 k-points, 960-point k-mesh for the non-self-consistent bands, spin-polarised): 68 s on 4 vCPUs (Intel Xeon).", "Together these used 5.1 vCPU-minutes."]}}